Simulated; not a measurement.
{"subject": "a clean grain boundary", "material": "Rh (fcc)", "boundary": "Σ3 (331)/(5 5 11)[1-10] asymmetric tilt boundary", "method": "Plane-wave PAW DFT in our DFT code, at 0 K, without vibrations or spin–orbit coupling. The cell is a periodic bicrystal of 100 atoms, with two equivalent boundaries about 15 Å apart. r²SCAN relaxed its atoms (to 0.01 eV/Å, from a shaken start in place of the program's test for saddles) and its third vector, with the other two held at r²SCAN's bulk lattice. The boundary's energy is the bicrystal's excess over the perfect crystal, on the same k-points in the plane. The work of separation is the energy to part one boundary into two faces in the same repeat, so it has no plastic work and no larger reconstruction. The faces are as the cut leaves them, and may keep part of the boundary. r²SCAN relaxed the faces on a coarser mesh, and their energy is on the bicrystal's. The values in PBEsol and RPBE are single points on r²SCAN's structures, scaled evenly to each method's own bulk volume. The bicrystal's mesh has 72 k-points, a Gaussian smearing of 0.15 eV is extrapolated to none, and the smooth cutoff's middle is 450 eV in r²SCAN, 450 eV in PBEsol and 450 eV in RPBE. The search for lower electronic states was on for these energies.", "search": "Potentials only proposed the structures. 735 trials, many with annealing, varied the grains' slide and the boundary's number of atoms, in repeats of up to 2 coincidence cells. Most ran on the learned potential NEP89, and the learned potential PET-MAD ranked the best. The first two searches, which were independent, ended on the same energy. r²SCAN relaxed 2 candidates, and this is the lowest that ended soundly, or the simplest within 0.003 J/m² plus 0.7% of it. The cut is the weakest that the potential found among 79 flat and wavy ones, with the two weakest compared in r²SCAN.", "lab_check": "This sort missed its lab check, of clean boundaries in metals. The median of three of our higher-energy boundaries stood for a polycrystal. The energies were measured hot, and ours are at 0 K. Works of separation are unchecked.", "our_tests": "These are of samples from all our crystals. Of 62 boundaries searched again, about three times as long and from other seeds, 4 fell by 3 to 5% in energy and no other by over 1%. In 30, grains 1.7 times as thick changed the energy by 1.3% on average (at most 6.5%), and the excess volume by 0.03 Å (10% of its mean). Relaxing 13 again, with no symmetry and the program's own tolerances and test for saddles, left 12 within 0.5%, while one grain of the other transformed. On six, VASP's r²SCAN was within 3% of our DFT code's in the work of separation, and in the energy within 4%, or 0.003 J/m² for a twin of 0.02.", "geometry": {"disorientation_deg": 60.0, "lower_grain's_directions": {"x": "[1-10]", "y": "[11-6]"}, "r²SCAN_lattice_constants_A": [3.801, 3.801, 3.801], "in_series": ["the misorientation of the (111) twin, on other planes through [1-10], at 22.0° (the plane's inclination to (111))"]}, "boundary_energy_J_m2": {"r²SCAN": 0.674, "PBEsol": 0.728, "RPBE": 0.596}, "work_of_separation_J_m2": {"r²SCAN": 4.56, "PBEsol": 4.96, "RPBE": 3.65}, "agreement": "The methods agree on the sign of the boundary's energy, and span 20% of r²SCAN's value. The methods agree on the sign of the work of separation, and span 29% of r²SCAN's value.", "r²SCAN_plain_faces": {"about": "r²SCAN relaxed the perfect crystal's slab, 14 Å thick or more and in its smallest repeat, at the flat cut on this plane that the potential found weakest. Where the grains' planes differ, it's the mean of their two slabs. The work to those faces is the work of that cleaving less the boundary's energy.", "work_of_cleaving_the_perfect_crystal_J_m2": 5.22, "work_of_separation_to_those_faces_J_m2": 4.54}, "r²SCAN_form": {"about": "A bond joins atoms within 3.24 Å. An atom is disturbed if its nearest shells, of twelve or more atoms, lie, as a root mean square, over a tenth of the shortest bond from their places in either grain. A hole's radius is the distance from its middle to the nearest nucleus. Counts are for one boundary.", "excess_volume_A3_per_A2": 0.16, "repeat_in_coincidence_cells": 1, "repeat's_area_A2": 47.2, "the_boundary's_plane_is": "no mirror or glide plane", "disturbed_atoms_per_nm2": 25.4, "net_bonds_missing_per_nm2": 8.5, "bonds_cut_in_separation_per_nm2": 52.9, "shortest_distances_A": {"bicrystal": {"Rh–Rh": 2.57}, "bulk": {"Rh–Rh": 2.69}}, "roomiest_hole's_radius_A": {"bicrystal": 2.04, "bulk": 1.9}}, "r²SCAN_sites": {"about": "The 12 most disturbed of the boundary's unlike sites, and then the bulk's.", "columns": ["element", "height_over_the_boundary_A", "in_each_repeat", "bonds", "shortest_bond_A", "mean_bond_A", "voronoi_volume_A3", "bader_charge_e"], "rows": [["Rh", 1.87, 1, 12, 2.62, 2.68, 13.6, -0.03], ["Rh", 0.99, 1, 12, 2.63, 2.69, 13.7, -0.02], ["Rh", 0.11, 1, 12, 2.64, 2.69, 13.7, -0.01], ["Rh", 1.01, 1, 11, 2.63, 2.75, 15.4, 0.0], ["Rh", -0.77, 1, 12, 2.65, 2.69, 13.7, -0.01], ["Rh", -1.64, 1, 12, 2.65, 2.69, 13.7, -0.02], ["Rh", -2.51, 1, 11, 2.61, 2.66, 13.9, -0.03], ["Rh", 2.74, 1, 11, 2.57, 2.66, 13.9, 0.0], ["Rh", -1.35, 1, 11, 2.66, 2.75, 15.7, -0.01], ["Rh", 0.2, 1, 11, 2.57, 2.68, 14.2, 0.0], ["Rh", -0.3, 1, 10, 2.61, 2.69, 15.4, 0.02], ["Rh", -3.25, 1, 11, 2.63, 2.69, 14.4, -0.02], ["Rh", "bulk", null, 12, 2.69, 2.69, 13.7, 0.0]]}, "r²SCAN_other_forms": [{"repeat_in_coincidence_cells": 1, "boundary_energy_J_m2": 0.719, "excess_volume_A3_per_A2": 0.05}], "r²SCAN_structure": {"about": "The relaxed bicrystal, in Cartesian Å. One boundary lies at z = 14.69, and the other at about 1.", "cell": [[2.687, 0.0, 0.0], [-1.344, 17.571, 0.0], [0.0, 2.629, 29.384]], "atoms": ["Rh 0.67 0.68 0.09", "Rh 0.67 7.07 0.11", "Rh 0.67 13.77 0.47", "Rh 0.67 3.23 0.89", "Rh -0.67 9.21 0.99", "Rh -0.67 15.96 1.40", "Rh 2.02 5.41 1.80", "Rh 0.67 11.35 1.87", "Rh 2.02 1.54 2.45", "Rh 0.67 7.57 2.69", "Rh -0.67 13.48 2.74", "Rh 0.67 3.79 3.48", "Rh -0.67 9.74 3.58", "Rh 0.67 15.62 3.61", "Rh -0.67 17.75 4.35", "Rh 2.02 5.97 4.39", "Rh 0.67 11.90 4.47", "Rh 2.02 2.30 5.22", "Rh 0.67 8.16 5.28", "Rh -0.67 14.05 5.34", "Rh 0.67 4.46 6.12", "Rh -0.67 10.33 6.17", "Rh 0.67 16.21 6.18", "Rh 0.67 0.78 7.00", "Rh 2.02 6.62 7.00", "Rh 0.67 12.49 7.06", "Rh 2.02 2.92 7.85", "Rh 0.67 8.79 7.90", "Rh -0.67 14.65 7.94", "Rh 0.67 5.08 8.73", "Rh -0.67 10.95 8.79", "Rh 0.67 16.80 8.79", "Rh 0.67 1.36 9.61", "Rh 2.02 7.24 9.62", "Rh 0.67 13.11 9.67", "Rh 2.02 3.53 10.45", "Rh 0.67 9.41 10.51", "Rh -0.67 15.27 10.57", "Rh 0.67 5.68 11.32", "Rh -0.67 11.60 11.40", "Rh 0.67 17.40 11.44", "Rh 0.67 1.96 12.18", "Rh 2.02 7.83 12.21", "Rh 0.67 13.78 12.31", "Rh 2.02 4.09 13.05", "Rh 0.67 10.00 13.10", "Rh -0.67 16.03 13.34", "Rh 0.67 6.22 13.92", "Rh -0.67 12.17 13.99", "Rh 2.02 1.61 14.39", "Rh 2.02 8.36 14.80", "Rh 0.67 14.34 14.90", "Rh 0.67 3.80 15.32", "Rh 0.67 10.51 15.68", "Rh 0.67 16.89 15.70", "Rh 2.02 5.97 16.20", "Rh -0.67 12.65 16.56", "Rh 0.67 1.51 16.70", "Rh 0.67 8.15 17.09", "Rh 0.67 14.77 17.43", "Rh 2.02 3.69 17.63", "Rh 2.02 10.32 17.97", "Rh -0.67 16.90 18.14", "Rh 0.67 5.87 18.51", "Rh 0.67 12.47 18.85", "Rh 0.67 19.04 19.07", "Rh 2.02 8.03 19.39", "Rh -0.67 14.64 19.70", "Rh 0.67 3.62 19.97", "Rh 0.67 10.20 20.27", "Rh 0.67 16.80 20.52", "Rh 2.02 5.78 20.84", "Rh -0.67 12.36 21.15", "Rh -0.67 18.94 21.42", "Rh 0.67 7.93 21.71", "Rh 0.67 14.53 22.01", "Rh 2.02 3.52 22.31", "Rh 2.02 10.10 22.59", "Rh -0.67 16.68 22.86", "Rh 0.67 5.67 23.17", "Rh 0.67 12.27 23.47", "Rh 0.67 18.83 23.76", "Rh 2.02 7.84 24.02", "Rh -0.67 14.43 24.33", "Rh 0.67 3.40 24.66", "Rh 0.67 10.00 24.90", "Rh 0.67 16.58 25.20", "Rh 2.02 5.56 25.48", "Rh -0.67 12.17 25.78", "Rh -0.67 18.73 26.10", "Rh 0.67 7.73 26.32", "Rh 0.67 14.33 26.66", "Rh 2.02 3.30 27.03", "Rh 2.02 9.88 27.20", "Rh -0.67 16.51 27.54", "Rh 0.67 5.43 27.75", "Rh 0.67 12.05 28.09", "Rh 0.67 18.69 28.48", "Rh 2.02 7.55 28.62", "Rh -0.67 14.23 28.97"]}, "notes_on_the_results": {"doubts": ["In r²SCAN the cleaved cell is spin-polarised."]}, "run_times": ["search for the boundary's low forms, on the learned potential NEP89 (in LAMMPS) and the learned potential PET-MAD, 2 runs: 482 to 501 s each on 16 vCPUs (AMD EPYC).", "r²SCAN relaxation of the bulk, in our DFT code (1 atoms): 15 s on 16 vCPUs (AMD EPYC).", "r²SCAN relaxation of one form of the boundary, with single points of it and of the perfect crystal, in our DFT code, 2 runs (98 to 100 atoms): 525 to 550 s each on 16 vCPUs (AMD EPYC).", "r²SCAN single points of the bicrystal and the perfect crystal, in our DFT code, 2 runs (98 to 100 atoms): 2,374 to 3,982 s each on 32 vCPUs (AMD EPYC, Intel Xeon).", "search for the weakest cut, on the learned potential PET-MAD (100 atoms): 121 s on 16 vCPUs (AMD EPYC).", "r²SCAN relaxation and single point of the cleaved cell, in our DFT code, 2 runs (100 atoms): 13,036 to 32,989 s each on 32 vCPUs (AMD EPYC, Intel Xeon).", "PBEsol relaxation of the bulk, in our DFT code (1 atoms): 12 s on 16 vCPUs (AMD EPYC).", "PBEsol single points of the bicrystal and the perfect crystal, in our DFT code (100 atoms): 1,631 s on 16 vCPUs (AMD EPYC).", "PBEsol single point of the cleaved cell, in our DFT code (100 atoms): 986 s on 32 vCPUs (Intel Xeon).", "RPBE relaxation of the bulk, in our DFT code (1 atoms): 13 s on 16 vCPUs (AMD EPYC).", "RPBE single points of the bicrystal and the perfect crystal, in our DFT code (51 atoms): 2,238 s on 16 vCPUs (AMD EPYC).", "RPBE single point of the cleaved cell, in our DFT code (100 atoms): 908 s on 32 vCPUs (Intel Xeon).", "r²SCAN single points of the bicrystal and the perfect crystal, in our DFT code, in which at least one calculation stopped for want of memory: 1,446 s on 16 vCPUs (Intel Xeon).", "search for the perfect crystal's weakest flat cut, on the learned potential PET-MAD (17 atoms): 44 s on 8 vCPUs (AMD EPYC).", "r²SCAN relaxation and single point of the cleaved cell, in our DFT code (17 atoms): 1,752 s on 8 vCPUs (Intel Xeon).", "r²SCAN relaxation and single point of the cleaved cell, in our DFT code (49 atoms): 2,361 s on 16 vCPUs (Intel Xeon)."]}